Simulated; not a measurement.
{"formula": "C14H19NO", "space_group": "Pc", "property": "orbital make-up of the electronic states", "method": {"name": "r²SCAN+rVV10, with Löwdin's projections of the states", "program": "our DFT code", "known_error": "In our tests on 61 crystals, our DFT code and VASP agreed within 0.05 eV on a centre and 1 point on a share nine times in ten, but another choice of orbitals often changes a share by 10 to 60% of itself, and typically moves a centre by 0.1 eV, or by 0.3 for an early metal's d and 0.7 for a metal's p."}, "notes": ["Our DFT code projects the states on free atoms' orbitals, made orthogonal by Löwdin's method, and our own script averages over energy, so counts and shares are approximate.", "A shell's centre is the mean energy of the middle 80% of its filled states, over all its element's atoms, and its marks are the means around their 10% and 90% points. Its count includes its share of the bonds, so a formally empty shell has one too.", "What a shell has below the lowest energy that is counted, as in the 2s bands of N, O and F, is left out, so its count can be short.", "Energies are from the valence-band top, and states are counted down to −12 eV. A shell may have gaps between its marks, so its centre is a mean and needn't be a level. Weight in a distant band can pull a mark far out, and the centre too.", "The shares of the highest filled and the lowest empty state are means over any states that are degenerate with them. Those within 0.3 eV can differ, since a flatter band nearby can outweigh that state.", "The rest of the states lies in shells that aren't named, such as most elements' outer s, or in no orbital, as between the atoms.", "The remaining notes are on the crystal's structure and ground state.", "In a crystal of molecules, the gap in r²SCAN+rVV10 was typically 35 to 45% narrower than by G₀W₀ in our tests."], "structure": {"cell": {"a": 5.013, "b": 8.875, "c": 13.496, "beta": 106.95}, "sites": [["C", "2a", 0, 0.0201, 0], ["C", "2a", 0.0874, 0.0906, 0.0906], ["C", "2a", 0.1697, 0.091, 0.4603], ["C", "2a", 0.194, 0.4546, 0.786], ["C", "2a", 0.1956, 0.3472, 0.8611], ["C", "2a", 0.248, 0.2292, 0.5318], ["C", "2a", 0.3711, 0.0712, 0.1669], ["C", "2a", 0.4209, 0.4494, 0.2974], ["C", "2a", 0.4238, 0.6651, 0.716], ["C", "2a", 0.4189, 0.0896, 0.7089], ["C", "2a", 0.4246, 0.3354, 0.9485], ["C", "2a", 0.4808, 0.7983, 0.1323], ["C", "2a", 0.6491, 0.4611, 0.3857], ["C", "2a", 0.6507, 0.432, 0.961], ["H", "2a", 0.0187, 0.2725, 0.8519], ["H", "2a", 0.0156, 0.4629, 0.7173], ["H", "2a", 0.0599, 0.2702, 0.549], ["H", "2a", 0.1501, 0.1562, 0.3185], ["H", "2a", 0.2383, 0.1256, 0.7328], ["H", "2a", 0.2481, 0.3546, 0.1472], ["H", "2a", 0.3156, 0.3178, 0.488], ["H", "2a", 0.366, 0.0367, 0.4579], ["H", "2a", 0.425, 0.2506, 1.0062], ["H", "2a", 0.5317, 0.0926, 0.127], ["H", "2a", 0.5351, 0.3098, 0.6721], ["H", "2a", 0.5942, 0.157, 0.3047], ["H", "2a", 0.5989, 0.0882, 0.7784], ["H", "2a", 0.6146, 0.3481, 0.1918], ["H", "2a", 0.6677, 0.1633, 0.6129], ["H", "2a", 0.8266, 0.3873, 0.3939], ["H", "2a", 0.8314, 0.4224, 0.0285], ["H", "2a", 0.789, 0.0388, 0.9504], ["H", "2a", 0.9452, 0.1649, 0.1147], ["O", "2a", 0.0145, 0.1327, 0.358], ["N", "2a", 0.4056, 0.1797, 0.2522]], "relaxed_in": "r²SCAN+rVV10", "starting_structure": "a measured one from the Crystallography Open Database"}, "values": {"filled_shells": {"C 2p": {"electrons_per_atom": 2.9, "centre_eV": -4.45, "lower_mark_eV": -9.0, "upper_mark_eV": -0.9}, "H 1s": {"electrons_per_atom": 0.7, "centre_eV": -5.15, "lower_mark_eV": -9.8, "upper_mark_eV": -2.0}, "O 2p": {"electrons_per_atom": 4.8, "centre_eV": -3.26, "lower_mark_eV": -7.8, "upper_mark_eV": -0.4}, "N 2p": {"electrons_per_atom": 3.8, "centre_eV": -4.06, "lower_mark_eV": -9.1, "upper_mark_eV": -0.3}}, "shares_within_0.3_eV_of_the_valence_band_top_percent": {"C 2p": 48, "N 2p": 20, "O 2p": 16, "H 1s": 12, "the rest": 4}, "shares_within_0.3_eV_of_the_conduction_band_bottom_percent": {"C 2p": 88, "H 1s": 3, "N 2p": 1, "the rest": 9}, "shares_of_the_highest_filled_state_percent": {"C 2p": 69, "O 2p": 12, "H 1s": 11, "N 2p": 6, "the rest": 2}, "shares_of_the_lowest_empty_state_percent": {"C 2p": 87, "H 1s": 2, "the rest": 10}}, "ground_state": {"method": "r²SCAN+rVV10", "program": "our DFT code", "energy_above_hull_meV_per_atom": 147, "magnetic_order": "none"}, "run_times": {"this_property": ["Our DFT code, r²SCAN+rVV10 single point with density of states (70 atoms, 45 k-points, 385-point k-mesh for the density of states): 3.1 min on 16 vCPUs (AMD EPYC)."]}}